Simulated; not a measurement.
{"material": "amorphous Si₅₆Al₃₈Ca₆ oxide", "nominal_atomic_percent": {"Al": 13.82, "Ca": 2.18, "O": 63.64, "Si": 20.36}, "how_its_cells_were_made": "The learned potential PET-MAD-S 1.6 cooled 6 melts of about 101 atoms (starting temperature 4000 to 4200 K) at 87 to 93 K/ps, with its pressure corrected to DFT's, to 45% of their starting temperature, and then to 300 K in a few ps. VASP, in r²SCAN+rVV10 without spin, then relaxed each glass's atoms and volume at 0 K. Springs kept the hot anions from pairing. So fast a quench leaves more disorder than a real glass has, and the composition may really crystallise or unmix.", "cell": "Number 5 of 6. One cell's values scatter about the glass's.", "atoms_in_the_cell": {"Al": 14, "Ca": 3, "O": 64, "Si": 20}, "structure": {"method": "A learned potential's quench, last relaxed in r²SCAN+rVV10 by our DFT code.", "cubic_cell_side_angstrom": 11.303, "positions_angstrom": {"Al": [[4.45, 3.82, 1.84], [5.99, 0.33, 10.09], [6.37, 2.34, 6.7], [3.67, 2.15, 4.54], [9.87, 9.55, 6.84], [3.71, 6.88, 9.18], [2.99, 4.84, 11.05], [4.74, 11.27, 5.49], [7.4, 3.49, 9.32], [4.42, 3.84, 8.3], [10.07, 4.86, 4.71], [3.88, 8.47, 5.19], [10.07, 3.98, 7.95], [7.27, 6.31, 9.26]], "Ca": [[1.64, 10.59, 5.31], [0.83, 7.27, 6.8], [9.17, 0.92, 8.71]], "O": [[3.34, 2.56, 8.03], [10.54, 11.16, 7.17], [10.08, 9.66, 10.15], [6.72, 10.44, 11.14], [5.65, 6.7, 8.51], [7.61, 1.14, 7.03], [10.7, 2.49, 7.31], [9.5, 0.81, 11.07], [9.01, 9.97, 1.21], [3.31, 11.11, 8.51], [9.07, 3.12, 9.09], [3.64, 5.41, 1.44], [4.36, 3.03, 3.29], [7.72, 5.02, 8.12], [1.52, 0.97, 7.24], [6.76, 9.62, 2.39], [6.89, 6.28, 6.15], [8.47, 7.47, 9.66], [2.04, 1.53, 9.99], [3.37, 3.16, 0.44], [1.67, 10.25, 2.87], [8.5, 3.24, 0.78], [11.12, 7.18, 10.16], [0.19, 8.15, 2.93], [8.27, 9.9, 7.36], [2.61, 0.67, 1.1], [2.03, 2.76, 4.7], [6.28, 10.57, 5.77], [1.31, 5.02, 10.73], [10.93, 6.41, 4.84], [6.6, 7.06, 3.36], [0.22, 10.84, 0.81], [6.14, 11.01, 8.48], [4.72, 4.82, 6.91], [2.21, 8.38, 4.57], [2.58, 7.83, 1.96], [9.06, 7.64, 3.33], [3.98, 4.94, 9.58], [4.57, 1.07, 10.69], [8.48, 5.22, 4.08], [9.44, 4.75, 6.4], [10.5, 8.96, 5.28], [7.16, 3.61, 5.87], [7.22, 1.78, 10.35], [1.63, 9.3, 7.26], [7.6, 0.81, 1.58], [5.99, 2.98, 8.37], [0.08, 1.09, 5.09], [3.82, 9.9, 6.29], [3.38, 6.96, 10.91], [8.1, 5.81, 1.55], [4.76, 8.89, 3.81], [11.15, 5.21, 8.43], [10.89, 3.51, 4.06], [1.99, 6.55, 8.64], [0.7, 1.45, 2.68], [10.33, 8.26, 7.92], [4.35, 7.21, 6.19], [3.82, 8.55, 8.7], [3.44, 0.39, 4.42], [7.22, 4.92, 10.49], [6.06, 4.06, 1.33], [5.13, 7.76, 1.42], [4.95, 1.73, 5.86]], "Si": [[0.02, 1.18, 6.71], [7.78, 4.94, 6.44], [3.72, 7.05, 1.15], [10.07, 10.58, 0.18], [0.76, 5.96, 9.56], [5.83, 8.36, 2.77], [9.95, 8.11, 9.5], [0.64, 2.31, 4.08], [7.45, 10.49, 1.25], [2.57, 1.25, 8.46], [7.03, 10.89, 7.14], [10.45, 7.81, 4.12], [8.04, 6.4, 3.09], [1.71, 8.61, 3.03], [3.1, 9.65, 7.83], [8.21, 1.7, 0.37], [5.42, 6.26, 6.88], [3.16, 1.59, 11.19], [7.46, 4.53, 0.8], [1.29, 0.19, 1.86]]}}, "density": {"method": "The volume that VASP's r²SCAN+rVV10 gave after the learned potential's quench.", "known_error": "It was 4% from the measured density (root mean square) in 45 oxide glasses and dense films.", "g_per_cm3": 2.4}, "thermal_conductivity": {"method": "Calculated by the harmonic theory of Allen and Feldman, in r²SCAN+rVV10 without spin, by our plane-wave PAW DFT code. That relaxed the cell's atoms again at its volume, to 0.003 eV/Å, and found its force constants by perturbation theory, at 500 eV and Γ. They were interpolated to 4×4×4 wavevectors, with the long-ranged forces of the Born charges. A mode's diffusivity sums its couplings to the others by the heat flux, and we gave that sum's delta function a Gaussian's standard deviation of 1.4 meV, which is four spacings of the lower half of the modes. The modes have Bose–Einstein statistics, and the structure is frozen at every temperature. Anharmonicity, the long free paths of sound waves, any electrons' heat and a film's interfaces are left out.", "known_error": "It usually reads low, and it failed its check on films. For about 55 bulk oxide glasses at room temperature, it gave a median 0.8 of the measured value, and 0.65 to 1.1 for eight in ten. About a quarter of those were measured as diffusivities, which we multiplied by our own heat capacities. For 19 oxide and nitride films the median was 0.8 too, but that range was 0.5 to 1.6, and it predicted the changes between one laboratory's films no better than assuming none. In–Zn and In–Ga–Zn oxides read 0.45 to 0.75, and no oxide of Hf or Zr could be checked. Other temperatures are nearly unchecked, and the cold values can be much lower still, as Si₃N₄'s was at 100 K.", "at_300_k_w_per_m_k": 0.966, "along_x_y_and_z_at_300_k_w_per_m_k": [0.985, 1.07, 0.84], "by_temperature_w_per_m_k": {"100 K": 0.47, "150 K": 0.665, "200 K": 0.799, "250 K": 0.895, "300 K": 0.966, "400 K": 1.06, "500 K": 1.12, "600 K": 1.16}}, "dielectric_response": {"method": "Perturbation theory in r²SCAN+rVV10 by our DFT code, on a shifted 2×2×2 mesh, with the ions' part from the harmonic modes at Γ. One soft mode can dominate that part in a cell.", "known_error": "These weren't themselves checked against measurements. In 356 oxide cells both constants were a median 2% above those of a method in VASP, whose static constant erred by about 25% against measured oxides. That one was 1.6 to 1.8 times too high for five of nine films with much La or Zr, and only 0.4 to 0.6 of the four highest measured constants, those of Nb₂O₅, SrTa₂O₆, LaLuO₃ and a bismuth borate.", "electronic_dielectric_constant": 2.29, "static_dielectric_constant": 4.99, "mean_born_charges_e": {"Al": 2.64, "Ca": 2.23, "O": -1.67, "Si": 3.14}}, "run_times": ["r²SCAN+rVV10 relaxation, perturbation theory with a field and Allen–Feldman sums in our DFT code (101 atoms): 394 s on 16 vCPUs (AMD EPYC)."]}